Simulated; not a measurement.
{"formula": "Ca3Mg4Zn4", "space_group": "Immm", "property": "optical response and colour of a metal", "method": {"name": "r²SCAN", "program": "dft", "known_error": "In our tests on 21 metals, its reflectance near 633 nm missed the measured one by 4 percentage points in the median, but by 19 to 28 in copper, TiN and AuAl₂, and in an earlier test by 38 in VN."}, "notes": ["The spectrum is that of independent particles, without local fields or spin–orbit coupling. The free electrons' damping isn't calculated, but taken as 0.1 eV. The transitions between bands are smeared by 0.1 eV, and their lifetimes, which would smooth peaks and dips, are left out.", "A reflectance is a flat surface's at normal incidence, and the colour is that of its mirror reflection in daylight. They and ε are means over polarisations. The film is free-standing and has that mean ε, and the sunlight is AM1.5G. The sphere is far smaller than the wavelength, and a value for a range is a mean over photon energy. The dip is the lowest clear local minimum from 390 to 750 nm, and its place is only rough.", "The lowest plasmon is taken as the first energy at which ε₁ rises through zero with an ε₂ under 2, or under 5 if that zero is sharp. The strongest peak of energy loss can lie far higher. Over 8 eV ε₁ often grazes zero, so the plasmon can be many eV wide, and another zero could have counted. Its energy hasn't been tested against measurement."], "values": {"unscreened_plasma_energy_of_free_electrons_eV": 4.97, "least_unscreened_plasma_energy_over_polarisations_eV": 4.02, "polarisation_of_plasmon_and_onset": "along a", "lowest_plasmon_eV": 10.97, "interband_onset_eV": null, "reflectance_percent": {"450 nm": 73, "550 nm": 74, "633 nm": 69, "650 nm": 68}, "permittivity_at_633_nm": {"ε1": -12, "ε2": 16}, "dip_in_reflectance": {"wavelength_nm": 690, "reflectance_percent": 68}, "interband_ε2": {"0.5 eV": 103, "0.75 eV": 50, "1 eV": 28, "1.25 eV": 16, "1.5 eV": 12, "2 eV": 15, "3 eV": 4.3, "5 eV": 3.4}, "plasmonic_quality_−ε1/ε2_at_633_nm": 0.77, "colour_CIELAB": {"L*": 89, "a*": -3, "b*": 0, "C*": 3}, "sunlight_absorbed_by_an_opaque_piece_percent": 23, "daylight_through_a_10_nm_film_percent": 30, "width_of_hyperbolic_range_eV": 0.0, "absorption_of_a_small_sphere_in_water_um2_per_um3": {"400 to 700 nm": 21, "700 to 1350 nm": 4.2}, "mean_interband_ε2_from_800_to_2500_nm": 36}, "structure": {"cell": {"a": 4.403, "b": 7.856, "c": 15.039}, "sites": [["Ca", "2a", 0, 0, 0], ["Ca", "4j", 0.5, 0, 0.3777], ["Mg", "8l", 0, 0.3077, 0.3263], ["Zn", "4h", 0, 0.1694, 0.5], ["Zn", "4i", 0, 0, 0.2241]], "relaxed_in": "r²SCAN", "starting_structure": "a calculated one from the Alexandria database"}, "ground_state": {"method": "r²SCAN", "program": "dft", "energy_above_hull_meV_per_atom": 44, "magnetic_order": "none"}, "notes_on_the_results": {"notes": ["The free electrons' plasma energy is 4.97 eV (5.6 along a, 5.2 along b and 4.0 along c). The plasmon is given for light polarised along a, where the crystal conducts best. With the transitions between bands, the lowest plasmon lies at 10.97 eV, where that polarisation's ε₁ rises through zero and ε₂, with the free electrons' part, is 0.29.", "Up to 8 eV, the mean ε₂ of the transitions between bands has a local peak of 16 at 1.9 eV. For light polarised along a, the ε₂ of the transitions between bands is already over 1 at 0.3 eV, the lowest energy that is looked at, so no onset is given. A clear window, in which it stays under 1 just above the plasmon, is looked for only where the plasmon lies under 5 eV.", "At 633 nm, depending on the polarisation, it reflects 69% along a, 66% along b and 74% along c, a contrast of 8 points.", "The absorption of a small sphere of it in water has no strong, clear peak between 0.5 and 5 eV, but rises to 142 μm² per μm³ by 5 eV. The sphere's plasmon needs ε₁ near −3.5 and a small ε₂."]}, "run_times": {"this_property": ["r²SCAN single point with independent-particle optics (11 atoms, 240 k-points, 60-point k-mesh for the optics, 149 bands, k·p interpolation between the k-points): 54 s on 4 vCPUs (AMD EPYC)."]}}